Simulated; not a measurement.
{"material": "amorphous SiO₂/largely crystalline HfO₂ with an oxide layer of 50% In and 50% Li, at 3.6×10¹⁴ cations/cm²", "family": "thinner and thicker dipole layers between amorphous silica and largely crystalline hafnia", "design": {"dopant": "Li", "codopant": "In", "share": 50, "cations": 4}, "added_cations_1e14_per_cm2": {"In": 1.81, "Li": 1.81}, "method": "Learned potentials made this structure. NEP89 quenched the two films, and PET-MAD relaxed them, and then, with every mass set to 25 u, melted the middle of the stack at 5000 K, held it at 3200 K for 4.5 ps, cooled it to 1400 K in 9 ps and then to 100 K, and relaxed it. r²SCAN at 500 eV (PAW, Γ point, dipole correction) then relaxed it for up to 12 steps, towards 0.12 eV/Å. Atoms tagged 0 stayed where the potentials put them, and those tagged 2 moved as one body. The undoped stacks' and crystalline oxides' values were calculated beforehand in the DFT code, with the same PAW files. A threshold shift is the vacuum step of a blank, which is the same stack with a layer of HfO₂, less this stack's. The blank's layer has as many cations as this one. What HSE06 adds to the blank is taken from a blank with eight. No cell was tested for whether bonds still join the silica to the hafnia.", "check_against_measurements": "At this dose the method failed its check. With La, Al and Y, mean shifts from the blank were 0.165 V off, where predicting no shift gives 0.166, though the three came out in the measured order. From the stack with no layer, which wasn't the check's zero, they were 0.05 V off. The measured values were interpolated or scaled from other doses, and the other elements and quantities are unchecked at this one. No measured shift was compared for In. No measured shift was compared for Li.", "limits": "There is no silicon channel, gate metal or fixed charge, and the layer was put at the interface by hand. The potentials have no explicit long-range electrostatics. PET-MAD's energies favour large dipoles more than r²SCAN's do, so it probably exaggerates differences between layers. The slab's free faces can set its gap. The melt's height is fixed by an assumed volume for each oxide, which the added thickness mostly repeats.", "note": "This is one small glass. Its step scatters from glass to glass by 0.6 to 1.2 V, depending on the layer, so only the mean of many is a prediction. A state's shares are as the DFT code divides it among the atoms, and another division would give other shares.", "zero_of_the_shifts": "The blank only adds HfO₂ to HfO₂, which should shift nothing, yet its vacuum step lies 0.21 ± 0.05 V from that of the stack with no layer, for an unknown cause. So the zero of these shifts is unsure by about that much, and those from the blank were mostly more negative than the measured ones.", "threshold_shift_of_all_cells_V": {"mean": -0.477, "standard_error": 0.083, "cells": 128, "mean_from_the_stack_with_no_layer": -0.264}, "r2SCAN": {"vacuum_step_hafnia_less_silica_eV": -1.855, "slab_gap_eV": 4.226, "highest_filled_state_shares": {"O": 0.95, "Si": 0.04, "Hf": 0.0, "Li": 0.0, "In": 0.01}, "lowest_empty_state_shares": {"O": 0.43, "Si": 0.01, "Hf": 0.51, "Li": 0.0, "In": 0.05}, "threshold_shift_V": -0.031, "largest_force_left_eV_per_angstrom": 0.085, "dopants": {"In": {"effective_coordination_number": 4.68, "oxygen_bond_angstrom": 2.13, "share_of_its_oxygens_on_Si": 1.0, "share_of_its_oxygens_on_Hf": 0.11}, "Li": {"effective_coordination_number": 2.99, "oxygen_bond_angstrom": 1.985, "share_of_its_oxygens_on_Si": 0.71, "share_of_its_oxygens_on_Hf": 0.57}}, "Si_O_Si_bridges": 42, "oxygens_on_one_Si": 12, "O_O_bonds": 0}, "structure_from_the_learned_potentials": {"cell_angstrom": [10.5, 10.5, 28.0], "elements": "O O Si O Si Si Si O O O O Si O O O O O O O Si O Si O Si O Si Si O O Si O Si O O O O O Si O O Si O Si Si O O Si O O O O Si Si O O O Si O Si O O O O O O O O Si O Si Si O Hf O O Hf O Hf O O Hf O Hf O O O O O Hf Hf O O Hf O O O O Hf O O Hf O O O O O O O Hf Hf O O O O Hf O Hf O Hf Hf O O Hf Hf Hf O O Hf O O Hf O Hf O O O O Hf O Hf O O O O O Li O Li In In O O", "tags": "01110001101101101001010101101101101111000100010111111011000110001001110122111111122221211221121121211211112212212122222112221121222221112211212111111111", "positions_angstrom": [[1.367, 3.552, 9.211], [0.073, 5.028, 10.928], [6.849, 4.912, 9.754], [3.877, 5.076, 12.376], [2.68, 0.043, 7.416], [1.785, 3.06, 7.715], [7.221, 2.867, 6.1], [4.009, 9.883, 12.962], [9.054, 9.684, 11.163], [1.906, 1.447, 7.648], [6.611, 9.436, 11.682], [3.785, 8.354, 12.486], [5.672, 4.278, 8.803], [9.237, 10.36, 14.153], [5.054, 7.378, 12.748], [3.459, 10.0, 8.762], [2.642, 3.301, 14.121], [0.466, 3.497, 6.79], [2.461, 7.602, 8.742], [3.541, 2.658, 15.305], [6.526, 1.433, 5.699], [1.393, 7.053, 14.221], [8.234, 2.994, 7.452], [7.592, 10.196, 10.676], [9.153, 5.465, 6.722], [5.292, 5.859, 12.259], [8.385, 2.615, 11.387], [6.089, 9.77, 6.933], [7.64, 1.294, 10.821], [4.84, 0.061, 14.148], [8.081, 5.749, 9.04], [0.046, 9.127, 11.072], [9.988, 2.552, 10.992], [5.876, 3.805, 6.313], [5.248, 9.483, 15.272], [0.055, 7.545, 11.356], [5.987, 5.834, 10.802], [0.736, 3.57, 10.7], [10.291, 7.312, 8.035], [7.688, 7.738, 7.51], [4.943, 3.433, 7.624], [1.099, 0.291, 14.984], [8.811, 6.591, 7.843], [9.366, 3.856, 6.57], [3.839, 0.305, 6.268], [3.571, 8.377, 10.891], [5.399, 0.698, 6.665], [2.003, 3.295, 11.661], [8.725, 6.114, 12.593], [6.384, 5.254, 13.365], [2.617, 7.714, 13.394], [10.249, 6.131, 12.041], [7.76, 6.09, 13.897], [5.242, 8.067, 8.723], [7.617, 3.814, 10.626], [3.199, 4.704, 17.439], [3.756, 8.474, 9.294], [8.5, 3.417, 5.18], [6.584, 8.789, 8.1], [4.571, 2.603, 12.467], [0.736, 5.897, 13.294], [1.533, 9.385, 7.12], [3.312, 3.668, 7.413], [7.314, 9.8, 9.149], [8.163, 2.788, 12.988], [0.505, 9.265, 9.512], [5.182, 1.82, 7.855], [0.279, 9.824, 13.964], [8.311, 5.262, 15.157], [3.284, 3.548, 12.615], [1.046, 8.33, 8.298], [0.763, 9.86, 12.367], [8.46, 9.655, 21.285], [4.962, 0.591, 22.812], [6.634, 4.134, 17.262], [1.367, 0.38, 17.046], [4.73, 1.692, 18.356], [5.06, 5.549, 17.688], [8.494, 9.125, 19.134], [4.962, 6.835, 19.261], [10.161, 2.776, 18.648], [10.208, 5.523, 21.004], [1.456, 4.404, 21.289], [3.21, 0.267, 21.001], [3.209, 5.515, 20.994], [6.857, 9.341, 17.197], [10.21, 0.272, 20.993], [4.956, 4.073, 19.197], [1.257, 5.455, 17.334], [6.71, 6.991, 22.386], [1.458, 0.589, 22.814], [10.264, 9.521, 17.226], [5.144, 0.044, 17.094], [1.456, 3.031, 22.764], [4.955, 3.438, 15.352], [4.014, 1.075, 15.114], [4.955, 3.033, 22.767], [8.431, 5.171, 17.147], [3.208, 2.989, 20.807], [5.041, 9.479, 19.021], [6.606, 2.697, 18.63], [8.457, 5.843, 22.82], [1.527, 9.424, 19.157], [1.333, 4.164, 19.128], [1.671, 6.366, 15.639], [2.589, 2.341, 16.616], [10.209, 8.246, 20.807], [6.709, 8.244, 20.803], [6.589, 8.092, 18.761], [10.21, 6.993, 22.392], [4.959, 5.842, 22.809], [6.978, 6.604, 17.508], [10.21, 2.996, 20.806], [8.483, 4.119, 19.066], [3.21, 6.988, 22.382], [3.209, 8.24, 20.798], [10.211, 1.739, 22.387], [6.711, 0.272, 20.996], [6.71, 1.737, 22.391], [3.094, 2.967, 18.606], [9.937, 1.488, 16.942], [8.461, 0.59, 22.813], [1.459, 9.654, 21.285], [3.21, 1.738, 22.392], [10.451, 8.195, 18.716], [1.701, 6.988, 18.557], [8.459, 8.285, 22.759], [3.342, 8.208, 18.559], [4.959, 8.283, 22.756], [8.461, 3.031, 22.761], [4.959, 4.4, 21.288], [6.71, 5.519, 20.997], [8.46, 4.406, 21.291], [0.321, 8.265, 14.432], [6.843, 1.322, 17.038], [9.832, 6.558, 17.726], [1.462, 8.283, 22.758], [4.961, 9.654, 21.285], [8.429, 1.517, 19.048], [8.479, 0.166, 17.59], [1.462, 5.842, 22.815], [1.426, 1.639, 18.697], [6.704, 2.993, 20.81], [10.233, 4.094, 17.046], [3.154, 9.874, 17.231], [5.918, 7.852, 15.715], [4.318, 7.314, 16.963], [9.83, 1.629, 14.897], [6.222, 2.914, 13.702], [7.51, 9.461, 13.507], [6.271, 0.744, 13.789], [7.352, 7.585, 14.368]]}, "structure_after_r2SCAN": {"cell_angstrom": [10.5, 10.5, 28.0], "elements": "O O Si O Si Si Si O O O O Si O O O O O O O Si O Si O Si O Si Si O O Si O Si O O O O O Si O O Si O Si Si O O Si O O O O Si Si O O O Si O Si O O O O O O O O Si O Si Si O Hf O O Hf O Hf O O Hf O Hf O O O O O Hf Hf O O Hf O O O O Hf O O Hf O O O O O O O Hf Hf O O O O Hf O Hf O Hf Hf O O Hf Hf Hf O O Hf O O Hf O Hf O O O O Hf O Hf O O O O O Li O Li In In O O", "tags": "01110001101101101001010101101101101111000100010111111011000110001001110122111111122221211221121121211211112212212122222112221121222221112211212111111111", "positions_angstrom": [[1.367, 3.552, 9.211], [0.173, 4.961, 10.909], [6.907, 4.837, 9.73], [4.0, 5.083, 12.418], [2.68, 0.043, 7.416], [1.785, 3.06, 7.715], [7.221, 2.867, 6.1], [4.141, 9.939, 12.828], [9.014, 9.281, 11.17], [1.906, 1.447, 7.648], [6.643, 9.41, 11.761], [3.928, 8.384, 12.446], [5.672, 4.278, 8.803], [9.405, 10.271, 14.389], [5.167, 7.366, 12.798], [3.459, 10.0, 8.762], [2.823, 3.214, 14.07], [0.466, 3.497, 6.79], [2.461, 7.602, 8.742], [3.816, 2.596, 15.19], [6.526, 1.433, 5.699], [1.575, 7.005, 14.129], [8.234, 2.994, 7.452], [7.651, 10.057, 10.706], [9.153, 5.465, 6.722], [5.42, 5.846, 12.274], [8.539, 2.551, 11.317], [6.089, 9.77, 6.933], [7.926, 1.127, 10.881], [5.142, 0.136, 13.867], [8.081, 5.749, 9.04], [0.091, 9.038, 11.065], [10.146, 2.47, 10.975], [5.876, 3.805, 6.313], [5.706, 9.473, 14.88], [0.399, 7.484, 11.316], [6.103, 5.761, 10.826], [0.851, 3.52, 10.713], [10.291, 7.312, 8.035], [7.688, 7.738, 7.51], [4.943, 3.433, 7.624], [1.434, 0.14, 14.841], [8.811, 6.591, 7.843], [9.366, 3.856, 6.57], [3.839, 0.305, 6.268], [3.656, 8.314, 10.878], [5.399, 0.698, 6.665], [2.167, 3.277, 11.618], [8.898, 6.163, 12.437], [6.557, 5.26, 13.347], [2.748, 7.792, 13.352], [10.448, 6.103, 11.986], [8.002, 6.058, 13.777], [5.242, 8.067, 8.723], [7.696, 3.649, 10.462], [3.614, 4.534, 17.223], [3.756, 8.474, 9.294], [8.5, 3.417, 5.18], [6.584, 8.789, 8.1], [4.761, 2.63, 12.413], [0.928, 5.818, 13.237], [1.533, 9.385, 7.12], [3.312, 3.668, 7.413], [7.314, 9.8, 9.149], [8.363, 2.903, 12.882], [0.505, 9.265, 9.512], [5.182, 1.82, 7.855], [0.416, 9.731, 13.97], [8.676, 5.166, 14.921], [3.446, 3.532, 12.567], [1.046, 8.33, 8.298], [0.706, 9.873, 12.338], [8.916, 9.44, 20.987], [5.418, 0.375, 22.514], [7.123, 3.885, 16.919], [1.826, 0.135, 16.942], [5.173, 1.5, 18.066], [5.527, 5.312, 17.317], [8.938, 8.942, 18.822], [5.366, 6.649, 18.888], [10.616, 2.559, 18.383], [10.663, 5.308, 20.705], [1.911, 4.188, 20.991], [3.666, 0.052, 20.702], [3.664, 5.299, 20.696], [7.278, 9.167, 16.905], [10.666, 0.057, 20.694], [5.443, 3.884, 18.883], [1.682, 5.26, 17.12], [7.165, 6.775, 22.087], [1.913, 0.374, 22.515], [10.714, 9.3, 16.955], [5.59, -0.132, 16.828], [1.911, 2.816, 22.465], [5.162, 3.497, 15.27], [4.387, 1.059, 14.969], [5.41, 2.817, 22.469], [8.889, 4.965, 16.886], [3.663, 2.773, 20.509], [5.464, 9.276, 18.728], [7.08, 2.486, 18.323], [8.912, 5.627, 22.521], [1.982, 9.249, 18.823], [1.76, 3.961, 18.862], [2.018, 6.327, 15.5], [2.896, 2.179, 16.474], [10.664, 8.03, 20.508], [7.164, 8.028, 20.504], [7.039, 7.903, 18.447], [10.665, 6.778, 22.093], [5.415, 5.626, 22.51], [7.466, 6.335, 17.364], [10.666, 2.781, 20.507], [8.926, 3.894, 18.784], [3.666, 6.772, 22.084], [3.665, 8.025, 20.5], [10.666, 1.524, 22.089], [7.166, 0.056, 20.697], [7.166, 1.522, 22.092], [3.548, 2.782, 18.374], [10.467, 1.294, 16.752], [8.916, 0.374, 22.515], [1.915, 9.439, 20.986], [3.665, 1.522, 22.093], [10.885, 7.988, 18.436], [2.144, 6.797, 18.332], [8.914, 8.069, 22.46], [3.808, 7.963, 18.223], [5.414, 8.067, 22.458], [8.917, 2.816, 22.462], [5.414, 4.184, 20.99], [7.166, 5.303, 20.699], [8.915, 4.191, 20.992], [0.428, 8.142, 14.336], [7.281, 1.143, 16.716], [10.285, 6.33, 17.516], [1.917, 8.068, 22.459], [5.416, 9.438, 20.986], [8.862, 1.29, 18.715], [8.929, -0.043, 17.208], [1.917, 5.626, 22.516], [1.889, 1.423, 18.557], [7.16, 2.777, 20.511], [10.682, 3.883, 16.752], [3.628, 9.634, 16.895], [5.625, 7.594, 14.908], [4.761, 7.073, 16.57], [10.604, 1.705, 14.892], [6.462, 2.973, 13.625], [7.683, 9.439, 13.568], [6.543, 0.866, 13.538], [7.549, 7.503, 14.291]]}, "run_times": ["melt and quench of 2 cells with the learned potential PET-MAD, 64 runs (152 atoms): 3,425 to 6,943 s each on 4 vCPUs (AMD EPYC, Intel Xeon).", "r²SCAN relaxation, 128 runs (152 atoms): 103 to 882 s each on 16 vCPUs (AMD EPYC, Intel Xeon).", "HSE06 single point, 4 runs (152 atoms): 341 to 690 s each on 16 vCPUs (AMD EPYC, Intel Xeon)."]}